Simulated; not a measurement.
{"material": "amorphous C₆₇H₃₃ at 2.654 g/cm³", "nominal_atomic_percent": {"C": 67.0, "H": 33.0}, "how_its_cells_were_made": "Learned potentials (NEPs) cooled 6 melts of about 129 atoms (starting temperature 4000 K) at 8.8 to 140 K/ps, at the stated density. Of several coolings of each, the amorphous one of lowest energy was annealed by the learned potential PET-MAD. The amorphous ones were 6 from NEP89. VASP, in r²SCAN+rVV10 without spin, then relaxed each glass's atoms at 0 K. Springs hindered gas molecules from forming while it was hot. The density is an input. So fast a quench leaves far more dangling bonds than a real film has, and the composition may really crystallise or unmix.", "cell": "Number 6 of 6. One cell's values scatter about the glass's.", "atoms_in_the_cell": {"C": 86, "H": 42}, "structure": {"method": "A learned potential's quench, last relaxed in r²SCAN+rVV10 by our DFT code.", "cubic_cell_side_angstrom": 8.762, "positions_angstrom": {"C": [[5.69, 6.27, 5.88], [1.77, 6.58, 2.04], [2.67, 5.07, 7.5], [7.79, 6.24, 2.76], [6.11, 4.57, 3.97], [6.51, 2.88, 8.61], [1.23, 7.41, 8.54], [1.43, 4.18, 7.49], [0.14, 5.39, 3.51], [8.38, 5.95, 7.15], [8.21, 7.16, 1.5], [4.88, 4.92, 0.22], [5.81, 0.78, 3.69], [2.16, 6.19, 6.62], [6.81, 6.82, 3.82], [7.85, 2.89, 6.33], [3.18, 0.12, 3.14], [5.4, 7.07, 1.59], [3.07, 0.32, 7.25], [0.04, 4.74, 7.98], [6.95, 8.28, 6.02], [5.4, 7.17, 3.12], [2.27, 4.32, 3.37], [0.64, 8.13, 6.26], [0.41, 6.08, 4.8], [1.68, 5.4, 5.44], [0.55, 0.94, 3.45], [1.59, 2.89, 8.22], [8.49, 1.54, 5.85], [1.42, 3.15, 3.85], [6.25, 7.24, 6.84], [4.49, 5.97, 3.24], [2.71, 5.1, 4.48], [6.43, 2.95, 5.72], [8.13, 0.03, 8.26], [6.75, 2.37, 1.3], [5.41, 3.88, 8.34], [0.4, 2.98, 1.59], [7.96, 3.3, 7.96], [3.62, 0.47, 0.05], [5.47, 2.2, 3.46], [7.45, 7.95, 4.6], [0.29, 2.61, 0.1], [0.72, 6.62, 0.93], [0.23, 7.64, 4.77], [5.43, 2.23, 1.95], [6.12, 8.18, 0.85], [3.3, 7.07, 6.08], [3.95, 5.56, 4.5], [3.85, 8.1, 6.89], [2.79, 2.77, 0.34], [1.87, 2.8, 5.33], [3.49, 5.39, 8.73], [5.08, 7.84, 7.61], [1.31, 2.02, 2.73], [1.23, 4.04, 6.01], [7.37, 7.59, 0.2], [0.91, 8.41, 3.68], [3.02, 1.47, 0.89], [0.01, 3.82, 4.09], [2.76, 1.39, 2.32], [6.65, 5.66, 4.88], [2.08, 7.73, 3.09], [5.32, 4.91, 2.73], [0.45, 5.2, 0.55], [8.16, 0.14, 6.67], [5.83, 1.53, 7.95], [4.75, 8.48, 3.6], [7.75, 3.06, 2.15], [8.07, 5.45, 5.67], [5.66, 5.54, 1.31], [8.13, 1.47, 4.2], [8.58, 4.0, 5.58], [1.76, 0.44, 6.42], [1.21, 1.57, 5.87], [3.34, 2.62, 5.61], [6.41, 3.17, 4.2], [7.76, 2.84, 3.63], [1.33, 5.22, 2.63], [0.82, 4.4, 1.53], [7.08, 0.48, 3.98], [0.77, 0.01, 0.03], [4.4, 6.23, 5.63], [7.16, 6.57, 7.84], [5.25, 0.22, 8.6], [0.89, 6.91, 7.14]], "H": [[5.03, 1.27, 1.67], [2.75, 3.47, 1.15], [7.48, 4.1, 2.08], [1.38, 0.73, 8.31], [6.67, 5.36, 1.0], [3.38, 2.18, 2.73], [4.85, 7.0, 8.24], [7.23, 5.45, 2.35], [7.6, 0.87, 8.61], [5.85, 2.06, 5.89], [2.29, 7.38, 8.59], [3.68, 6.14, 2.58], [3.65, 3.03, 8.49], [3.37, 4.55, 6.84], [4.55, 8.29, 4.65], [4.75, 2.94, 1.52], [3.1, 4.0, 2.75], [4.84, 3.6, 7.47], [0.07, 1.6, 0.11], [3.49, 6.46, 0.08], [2.9, 0.48, 4.13], [3.69, 1.66, 5.25], [2.43, 7.08, 3.88], [3.34, 8.29, 0.52], [3.48, 2.57, 6.68], [5.91, 3.78, 6.16], [2.69, 6.47, 1.54], [4.7, 4.06, 2.56], [7.16, 1.38, 1.19], [3.97, 3.42, 5.23], [6.18, 0.26, 5.87], [6.51, 0.05, 1.64], [2.94, 5.04, 0.83], [4.35, 7.24, 1.38], [6.6, 5.7, 8.15], [8.4, 8.12, 1.96], [2.88, 7.57, 5.22], [0.81, 0.25, 1.08], [1.75, 2.14, 7.48], [6.52, 1.22, 7.22], [4.97, 1.87, 7.39], [4.48, 2.39, 3.83]]}}, "density": {"method": "It's an input.", "g_per_cm3": 2.65}, "pressure": {"method": "The static pressure at that density, in r²SCAN+rVV10 by our DFT code.", "known_error": "It was within 1.5 GPa of VASP's in 19 films. It depends on the quench, and isn't a prediction of a deposited film's stress.", "caution": "Some of these results are doubtful; see the notes after them.", "gpa": 18.3, "notes_on_the_results": {"caution": ["At this density the quenched network is strongly compressed, so the values below aren't those of a film that is free of stress."]}}, "thermal_conductivity": {"method": "Calculated by the harmonic theory of Allen and Feldman, in r²SCAN+rVV10 without spin, by our plane-wave PAW DFT code. That relaxed the cell's atoms again at its volume, to 0.003 eV/Å, and found its force constants by perturbation theory, at 500 eV and the k-point (¼, ¼, ¼). They were interpolated to 4×4×4 wavevectors. The long-ranged forces of the Born charges are left out in this cell, where the filled and empty levels at that k-point, which may be a defect's, lie within 0.5 eV, and the levels there are smeared by 0.05 eV. A mode's diffusivity sums its couplings to the others by the heat flux, and we gave that sum's delta function a Gaussian's standard deviation of 2.8 meV, which is four spacings of the lower half of the modes. The modes have Bose–Einstein statistics, and the structure is frozen at every temperature. Anharmonicity, the long free paths of sound waves, any electrons' heat and a film's interfaces are left out.", "known_error": "It failed its check, and can read far too low. For 17 films of silicon nitride, silicon and carbon at room temperature, it gave a median 0.7 of the measured value, and 0.4 to 1.0 for eight in ten. It told them apart no better than one constant does. Hydrogenated silicon came out at a third of the measured value, and a bulk diamond-like carbon at under a tenth. Three carbon films read 0.8 to 1.5 at room temperature, and 0.4 to 0.9 at 100 K.", "cautions": ["Some of these results are doubtful; see the notes after them."], "at_300_k_w_per_m_k": 1.77, "along_x_y_and_z_at_300_k_w_per_m_k": [1.59, 1.89, 1.83], "by_temperature_w_per_m_k": {"100 K": 0.423, "150 K": 0.789, "200 K": 1.15, "250 K": 1.48, "300 K": 1.77, "400 K": 2.21, "500 K": 2.51, "600 K": 2.72}, "notes_on_the_results": {"cautions": ["In this cell, halving or doubling the Gaussian changes the value at 300 K by 15%.", "In this cell, halving or doubling the Gaussian changes the value at 100 K by 45%."]}}, "run_times": ["r²SCAN+rVV10 relaxation, perturbation theory and Allen–Feldman sums in our DFT code (128 atoms): 796 s on 16 vCPUs (AMD EPYC)."]}